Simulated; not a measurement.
{"formula": "NaInTe", "space_group": "Cmcm", "property": "refractive index and optical absorption", "method": {"name": "r²SCAN with spin–orbit coupling, by independent particles, with the shift that would give HSE06's gap without the coupling, and without excitons, local fields or phonons", "program": "dft", "known_error": "In our tests it missed 15 measured gaps of compounds of Tl, Pb or Bi by 0.4 eV on average, mostly too low, and eight refractive indices were 4% too high."}, "notes": ["Each transition is smeared by 0.1 eV, which limits how well an onset is placed."], "caution": "Some of these results are doubtful; see the notes after them.", "values": {"refractive_index_at_long_wavelengths": 3.74, "electronic_permittivity": 15.6, "refractive_index_at_589_nm": 2.77, "refractive_index_at_589_nm_by_polarisation": {"along a": 3.31, "along b": 3.31, "along c": 1.68}, "birefringence_at_long_wavelengths": 2.687, "birefringence_at_589_nm": 1.635, "abbe_number": null, "onset_of_direct_absorption_at_1_per_μm_eV": 0.43, "onset_above_band_gap_eV": 0.09, "onset_of_direct_absorption_at_10_per_μm_eV": 1.05, "direct_absorption_at_589_nm_per_μm": 11, "efficiency_of_an_ideal_solar_cell_0.5_μm_thick_by_direct_absorption_percent": 6.3}, "structure": {"cell": {"a": 4.196, "b": 17.653, "c": 5.079}, "sites": [["Na", "4c", 0, 0.1717, 0.25], ["In", "4c", 0, 0.966, 0.25], ["Te", "4c", 0, 0.3512, 0.25]], "relaxed_in": "r²SCAN+rVV10", "starting_structure": "a calculated one from the Alexandria database"}, "ground_state": {"method": "r²SCAN+rVV10", "program": "dft", "energy_above_hull_meV_per_atom": 7, "magnetic_order": "none"}, "notes_on_the_results": {"notes": ["Every transition is moved up by 0.16 eV, which without the coupling would make the least direct gap 0.46 eV, as in HSE06. The coupling narrows r²SCAN's least direct gap by 0.04 eV, to 0.26 eV, which the shift makes 0.43 eV. It narrows r²SCAN's band gap by 0.03 eV, and the same change turns the 0.36 eV in HSE06 into 0.33 eV.", "The absorption at 589 nm is rough: near that height above the edge, a sum on this k-mesh without the coupling is up to 20% off the converged absorption. The absorption that is given below without the coupling is the converged one.", "Some polarisation reaches 1 per μm at 0.43 eV, and at 1.58 eV all of them do, a spread of 1.16 eV. By axis, it is first reached at 1.58 eV along a, 1.45 eV along b and 0.43 eV along c.", "Up to 7 eV, the mean ε₂, smoothed by 0.1 eV, has peaks of 12 at 0.6 eV and 14 at 4.1 eV.", "Light of 589 nm lies above the direct gap, so the index there is the real part of a complex one, which we haven't tested and which can change fast with the wavelength. The mean index rises by 0.5951 from 656 to 486 nm, for an Abbe number of 3.0, which doesn't count, since the crystal absorbs at or near those wavelengths.", "The mean indices, the absorption, its onsets and the efficiency are from n and k averaged over the three principal polarisations, whose permittivities are the eigenvalues of the complex tensor. The electronic permittivity is the mean of those eigenvalues in the static limit, and so needn't be the mean index squared. At 589 nm the three polarisations have indices of 1.68, 3.31 and 3.31, and coefficients 4πk/λ of 25, 3.2 and 4.6 per μm. Where the polarisations differ much, a real film or powder can be far from their mean, depending on its grains' size and orientation.", "Sunlight (AM1.5G) offers 68.3 mA/cm² above the band gap of 0.33 eV, of which a film 500 nm thick on a mirror, with no reflection at its front, absorbs 66.8 by direct transitions. With only the radiative loss of a perfect absorber with that gap, a film's efficiency would be 6.3%.", "Without the coupling, by the same functional and shift, absorption would reach 1 per μm at 0.46 eV, which is 0.10 eV above its band gap of 0.36 eV; the spread between polarisations would be 1.61 eV; at 589 nm the absorption would be 8.5 per μm and the index 2.72; a film's efficiency would be 7.7%.", "The onsets share the error of HSE06's gap. In our tests on 27 semiconductors to which it gave under 1 eV, HSE06 missed the measured gap by 0.2 eV on average.", "The remaining notes are on the crystal's structure and ground state.", "The crystal's relaxation began in space group P2_1/m with 6 atoms in the primitive cell, and ended within 0.03 Å of the higher symmetry of space group Cmcm.", "In r²SCAN+rVV10, a gap as narrow as this crystal's is often half the real one, or less."]}, "run_times": {"this_property": ["r²SCAN single point, 2 runs (6 atoms): 6 s (60 k-points) and 16 s (216 k-points) on 4 vCPUs (Intel Xeon).", "r²SCAN single point with band energies (6 atoms, 120 k-points, bands at 216 k-points): 4 s on 16 vCPUs (AMD EPYC).", "r²SCAN single point with band energies, 2 runs (6 atoms, 120 k-points): 12 s (bands at 5 k-points) and 16 s (bands at 50 k-points) on 4 vCPUs (Intel Xeon).", "HSE06 single point with band energies, 2 runs (6 atoms, 84 k-points): 21 s (bands at 5 k-points) and 24 s (bands at 4 k-points) on 16 vCPUs (Intel Xeon).", "r²SCAN+SOC single point with band energies (6 atoms, 84 k-points, with a search for the band edges over many further k-points): 12 s on 16 vCPUs (Intel Xeon).", "r²SCAN+SOC ground state and band symmetries (6 atoms, 6×6×6 k-mesh): 39 s on 16 vCPUs (Intel Xeon).", "r²SCAN+SOC single point with independent-particle optics (6 atoms, 336 k-points, 2,688-point k-mesh for the optics, 144 bands): 7.7 min on 16 vCPUs (Intel Xeon).", "r²SCAN single point with independent-particle optics (6 atoms, 336 k-points, 2,688-point k-mesh for the optics, 72 bands): 41 s on 16 vCPUs (Intel Xeon).", "r²SCAN single point with independent-particle optics (6 atoms, 192 k-points, 96-point k-mesh for the optics, 72 bands, k·p interpolation between the k-points): 2.0 min on 4 vCPUs (Intel Xeon).", "Together these used 2.9 vCPU-hours."]}}